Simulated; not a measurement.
{"formula": "Mo8O23", "space_group": "P2/c", "property": "surface energy and band edges", "of": {"face": "(0 0 1)", "termination": "half a plane of O, with MoO at 1.38 Å, half a plane of O at 2.57 Å and 2 O at 2.70 Å beneath it as cut"}, "method": {"name": "r²SCAN+U (U = 2.7 eV on Mo) on a slab, with HSE06 for the band edges that are marked so", "program": "dft", "known_error": "Magnets with a gap are untested, and on ten faces of other crystals ionisation energies were on average 0.8 eV too low in r²SCAN and 0.4 eV off in HSE06, and up to 1.7 and 1.1 too low. No slab in those tests had a U."}, "notes": ["Those differ slightly, which adds to the error of any difference between the runs, and can by itself fail a check.", "The slab was started in the crystal's magnetic order, and no other was tried at the face.", "The band edges are the crystal's own, and leave out the face's states in the gap.", "The cut isn't flat, but goes round some atoms.", "The cut breaks 7.3 Mo–O (1.97 to 2.05 Å) bonds per nm², for the two new faces together.", "With a U, the d or f electrons at a face may have several states, and no other was sought.", "The slab is bare and stoichiometric. A learned potential (PET-OMat) chose its cut and starting positions, from which r²SCAN+U relaxed it, with its middle held. A reconstruction may have been missed.", "The remaining notes are on the crystal's structure and ground state.", "r²SCAN+U can choose the wrong magnetic order, or give one to a crystal that really has none."], "caution": "Some of these results are doubtful; see the notes after them.", "values": {"surface_energy_J_per_m2": 0.56, "ionisation_energy_eV": 6.94, "electron_affinity_eV": 6.2, "ionisation_energy_hse06_eV": 6.9, "electron_affinity_hse06_eV": 6.19, "gap_at_face_eV": 0.63, "filled_surface_states_above_valence_top_eV": 0.11, "tensile_surface_stress_averaged_over_directions_N_per_m": 0.4, "outer_atoms_move_out_from_slab_middle_A": {"O": -0.19}}, "structure": {"cell": {"a": 13.435, "b": 4.057, "c": 17.023, "beta": 106.37}, "sites": [["Mo", "4g", 0.0653, 0.0851, 0.4179], ["Mo", "4g", 0.1836, 0.0825, 0.7455], ["Mo", "4g", 0.3156, 0.088, 0.0804], ["Mo", "4g", 0.445, 0.0913, 0.9029], ["O", "2a", 0, 0, 0], ["O", "4g", 0.0656, -0.0065, 0.1644], ["O", "4g", 0.0671, 0.4967, 0.9158], ["O", "4g", 0.1298, -0.007, 0.3297], ["O", "4g", 0.1917, 0.4975, 0.2454], ["O", "4g", 0.2006, -0.0033, 0.4969], ["O", "4g", 0.2627, 0.0148, 0.1646], ["O", "4g", 0.3205, 0.4917, 0.5776], ["O", "4g", 0.326, -0.0107, 0.3274], ["O", "4g", 0.4106, 0.0025, 0.0038], ["O", "4g", 0.4469, 0.4877, 0.4074], ["O", "4g", 0.4573, -0.0103, 0.1515]], "relaxed_in": "r²SCAN+U (U = 2.7 eV on Mo)", "starting_structure": "a measured one from the Crystallography Open Database", "slab": {"atoms": 124, "thickness_A": 32.7, "surface_cell": {"a": 4.06, "b": 13.44, "gamma": 90.0}}}, "ground_state": {"method": "r²SCAN+U", "program": "dft", "energy_above_hull_meV_per_atom": 0, "magnetic_order": "antiferromagnetic"}, "notes_on_the_results": {"notes": ["Relaxing moves O atoms by up to 1.1 Å, so the values are of a face that has rearranged, and may no longer end as it was cut.", "The remaining notes are on the crystal's structure and ground state.", "Where a spin is spread over several atoms, as here, the gap in r²SCAN+U was mostly from a tenth to nearly all of HSE06's in our tests."]}, "run_times": {"this_property": ["The learned potential PET-OMat, first guess at the structure, which DFT may not use (62 atoms): 25 s on 4 vCPUs (AMD EPYC).", "The learned potential PET-OMat, screening and relaxations of candidate slabs, 5 runs: from 9 s (at most 96 atoms) to 25 min (at most 200 atoms, 10 faces) on 16 vCPUs, summing to 35 min.", "r²SCAN+U relaxation in a fixed cell, 5 runs (spin-polarised, cell with vacuum): from 2.3 min (62 atoms, 12 k-points, 6 steps) to 17 min (124 atoms, 6 k-points, 12 steps) on 16 vCPUs (AMD EPYC), summing to 53 min.", "r²SCAN+U relaxation in a fixed cell, 3 runs (spin-polarised, cell with vacuum): from 14 min (310 atoms, 4 k-points, 8 steps) to 69 min (186 atoms, 18 k-points, 13 steps) on 32 vCPUs, summing to 2.2 h.", "r²SCAN+U single point, 4 runs (spin-polarised, cell with vacuum): from 6.2 min (186 atoms, 6 k-points) to 33 min (186 atoms, 28 k-points) on 32 vCPUs, summing to 75 min.", "r²SCAN+U single point, 9 runs (spin-polarised): from 56 s (62 atoms, 8 k-points, cell with vacuum) to 8.5 min (62 atoms, 252 k-points) on 16 vCPUs (AMD EPYC), summing to 36 min.", "r²SCAN+U single point with band energies, 2 runs (spin-polarised, cell with vacuum): 8.9 min (124 atoms, 21 k-points, bands at 26 k-points) and 20 min (310 atoms, 6 k-points, bands at 14 k-points) on 32 vCPUs (AMD EPYC).", "r²SCAN+U single point with band energies, 2 runs (62 atoms, bands at 1 k-point, spin-polarised): 40 s (15 k-points) and 73 s (30 k-points) on 16 vCPUs (AMD EPYC).", "HSE06 single point with band energies (62 atoms, 6 k-points, bands at 3 k-points, spin-polarised): 4.4 min on 32 vCPUs (AMD EPYC).", "PBEsol+U single point, 2 runs (62 atoms, 4 k-points, spin-polarised): 40 to 49 s each on 4 vCPUs (AMD EPYC).", "PBEsol+U search for the lowest filling of the orbitals (62 atoms, 4 k-points, spin-polarised, light settings): 2.0 min on 16 vCPUs (AMD EPYC).", "HSE06 single point with band energies (62 atoms, 6 k-points, bands at 3 k-points, spin-polarised): 16 min on 32 vCPUs (AMD EPYC).", "HSE06 single point (62 atoms, 8 k-points, spin-polarised, cell with vacuum): 9.1 min on 16 vCPUs (AMD EPYC).", "HSE06 single point, with its SCF unconverged (124 atoms, 5 k-points, spin-polarised, cell with vacuum): 58 min on 32 vCPUs (Intel Xeon).", "HSE06 single point (124 atoms, 5 k-points, spin-polarised, cell with vacuum): 5.9 h on 32 vCPUs (Intel Xeon).", "Together these used 393 vCPU-hours.", "These runs were for 4 cuts of its faces together."]}}